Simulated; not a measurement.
{"formula": "VO(OH)", "space_group": "Pnma", "property": "band gap", "method": {"name": "HSE06, without phonons or spin–orbit coupling", "program": "dft", "known_error": "In our tests on seven magnetic oxides of Ti or V, HSE06's gap was 0.9 to 2.2 eV wider than the measured one."}, "notes": ["HSE06's band edges were sought on its k-mesh, at points where the ground state's bands lie at or near their edges, and where its own levels pointed to a narrower gap. So a place that symmetry doesn't fix is usually taken from those bands, and is only rough.", "HSE06 can hold up moments and open a false gap in a compound that is really a metal, as many with one d electron or a mixed valence are.", "Coordinates of k are in the reciprocal axes of the conventional cell.", "The remaining notes are on the crystal's structure and ground state.", "r²SCAN+U can choose the wrong magnetic order, or give one to a crystal that really has none."], "structure": {"cell": {"a": 9.863, "b": 3.086, "c": 4.621}, "sites": [["V", "4c", 0.1462, 0.25, 0.0521], ["O", "4c", 0.2978, 0.25, 0.7944], ["O", "4c", 0.4449, 0.25, 0.3068], ["H", "4c", 0.415, 0.25, 0.1048]], "relaxed_in": "r²SCAN+U (U = 1 eV on V)", "starting_structure": "a calculated one from the Materials Project"}, "values": {"band_gap_eV": 2.43, "gap_type": "direct", "valence_top_at": "near k = (0, 0.25, 0)", "conduction_bottom_at": "near k = (0, 0.25, 0)", "least_direct_gap_eV": 2.43, "sizes_of_the_largest_moments_within_atomic_spheres_μB": {"V": 1.53}}, "ground_state": {"method": "r²SCAN+U", "program": "dft", "energy_above_hull_meV_per_atom": 0, "band_gap_eV": 0.81, "magnetic_order": "ferromagnetic"}, "notes_on_the_results": {"notes": ["Both edges belong to the majority spin."]}, "run_times": {"this_property": ["HSE06 single point with band energies (16 atoms, 64 k-points, bands at 2 k-points, spin-polarised): 47 s on 16 vCPUs (Intel Xeon)."]}}